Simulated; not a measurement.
{"formula": "Sr6Ag3Ge5", "space_group": "Cm", "property": "electric field gradients and quadrupole couplings", "method": {"name": "r²SCAN", "program": "dft", "known_error": "In our tests on 74 crystals, 83 quadrupole couplings of various elements lay typically 10% from the measured ones, and within 25% four times in five, though small ones can be far off."}, "notes": ["The gradients are for atoms at rest. Vzz is the tensor's principal value of largest size. A coupling is the size of eQVzz/h, for the isotope's tabulated quadrupole moment Q (Stone, IAEA, INDC(NDS)-0833, 2021). A site's number counts its element's sites in the structure's order."], "caution": "Some of these results are doubtful; see the notes after them.", "values": {"sites": {"Sr1": {"Vzz_1e21_V_per_m2": -1.8, "asymmetry": 0.99, "isotope": "87Sr", "quadrupole_coupling_size_MHz": 13.3, "highest_NQR_line_MHz": 2.03}, "Sr2": {"Vzz_1e21_V_per_m2": 2.94, "asymmetry": 0.75, "isotope": "87Sr", "quadrupole_coupling_size_MHz": 21.7, "highest_NQR_line_MHz": 3.44}, "Sr3": {"Vzz_1e21_V_per_m2": 1.37, "asymmetry": 0.14, "isotope": "87Sr", "quadrupole_coupling_size_MHz": 10.1, "highest_NQR_line_MHz": 1.69}, "Sr4": {"Vzz_1e21_V_per_m2": 1.76, "asymmetry": 0.52, "isotope": "87Sr", "quadrupole_coupling_size_MHz": 13.0, "highest_NQR_line_MHz": 2.12}, "Sr5": {"Vzz_1e21_V_per_m2": -3.08, "asymmetry": 0.52, "isotope": "87Sr", "quadrupole_coupling_size_MHz": 22.7, "highest_NQR_line_MHz": 3.7}, "Sr6": {"Vzz_1e21_V_per_m2": 0.95, "asymmetry": 0.85, "isotope": "87Sr", "quadrupole_coupling_size_MHz": 6.98, "highest_NQR_line_MHz": 1.09}, "Ag1": {"Vzz_1e21_V_per_m2": -5.05, "asymmetry": 0.88}, "Ag2": {"Vzz_1e21_V_per_m2": -10.1, "asymmetry": 0.97}, "Ag3": {"Vzz_1e21_V_per_m2": 15.2, "asymmetry": 0.26}, "Ge1": {"Vzz_1e21_V_per_m2": 7.36, "asymmetry": 0.47, "Vzz_axis": "along a", "isotope": "73Ge", "quadrupole_coupling_size_MHz": 34.9, "highest_NQR_line_MHz": 5.71}, "Ge2": {"Vzz_1e21_V_per_m2": -8.52, "asymmetry": 0.98, "isotope": "73Ge", "quadrupole_coupling_size_MHz": 40.4, "highest_NQR_line_MHz": 6.18}, "Ge3": {"Vzz_1e21_V_per_m2": -9.95, "asymmetry": 0.83, "Vzz_axis": "along b", "isotope": "73Ge", "quadrupole_coupling_size_MHz": 47.1, "highest_NQR_line_MHz": 7.4}, "Ge4": {"Vzz_1e21_V_per_m2": 9.9, "asymmetry": 0.76, "Vzz_axis": "towards a neighbouring Ge", "isotope": "73Ge", "quadrupole_coupling_size_MHz": 46.9, "highest_NQR_line_MHz": 7.44}, "Ge5": {"Vzz_1e21_V_per_m2": 8.61, "asymmetry": 0.93, "Vzz_axis": "at 31° to its shortest bond (to Ge)", "isotope": "73Ge", "quadrupole_coupling_size_MHz": 40.8, "highest_NQR_line_MHz": 6.3}}}, "structure": {"cell": {"a": 11.358, "b": 4.753, "c": 15.043, "beta": 110.63}, "sites": [["Sr", "2a", 0, 0, 0], ["Sr", "2a", 0.0606, 0, 0.5387], ["Sr", "2a", 0.144, 0, 0.3044], ["Sr", "2a", 0.2048, 0, 0.8467], ["Sr", "2a", 0.3462, 0, 0.1517], ["Sr", "2a", 0.8591, 0, 0.6957], ["Ag", "2a", 0.3657, 0, 0.5291], ["Ag", "2a", 0.7218, 0, 0.464], ["Ag", "2a", 0.8553, 0, 0.312], ["Ge", "2a", 0.4648, 0, 0.3821], ["Ge", "2a", 0.5019, 0, 0.8493], ["Ge", "2a", 0.566, 0, 0.6999], ["Ge", "2a", 0.6381, 0, 0.148], ["Ge", "2a", 0.7047, 0, 0.9987]], "relaxed_in": "r²SCAN", "starting_structure": "a guess, made by putting other elements into another crystal's structure, and relaxing or resizing it with learned potentials"}, "ground_state": {"method": "r²SCAN", "program": "dft", "energy_above_hull_meV_per_atom": 5, "magnetic_order": "none"}, "notes_on_the_results": {"notes": ["By Löwdin's projections, Ge3's p orbital along the axis of Vzz holds 1.19 electrons, and the two across it 0.98 each on average; Ge4's p orbital along the axis of Vzz holds 0.87 electrons, and the two across it 1.15 each on average; Ge5's p orbital along the axis of Vzz holds 0.83 electrons, and the two across it 1.08 each on average. These counts move charge from anions to cations, so they compare only between sites with like neighbours, and to about 0.03 electron. In our tests such counts followed large changes of a gradient, but not always those of about 10%.", "At Sr1, Sr2, Sr3, Sr4, Sr5, Sr6, Ag1, Ag2 and Ag3, a coarser mesh of k-points may change the gradient by up to a quarter, or by 0.04 × 10²¹ V/m² where it is small.", "Where the asymmetry is near 1, Vzz's sign and axis say little."]}, "run_times": {"this_property": ["r²SCAN single point with electric field gradients, 2 runs (14 atoms): 30 s (288 k-points) and 53 s (540 k-points) on 16 vCPUs (AMD EPYC).", "r²SCAN single point (14 atoms, 288 k-points): 46 s on 16 vCPUs (AMD EPYC).", "Together these used 34 vCPU-minutes."]}}